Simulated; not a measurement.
{"formula": "Sr3CoRuO6", "space_group": "C2/c", "property": "vacancy", "of": {"defect": "O vacancy", "site": ["O", "8f", 0.1224, 0.0868, 0.9082], "charge": 0}, "method": {"name": "r²SCAN+U (U = 2.3 eV on Co) supercell, relaxed in a fixed cell", "program": "dft", "known_error": ""}, "notes": ["It is in an antiferromagnetic supercell of 88 atoms that repeats every 11.1 Å.", "With a U, the energy of elemental O has a shift that is fitted to measured formation enthalpies.", "In the compound the chemical potential of O is at most its element's, and wherever it is lower, the vacancy costs less by as much.", "Only the neutral defect was calculated, though in a crystal with a gap a charged one may cost less.", "An element's sites are numbered in the order in which the structure lists them.", "The remaining notes are on the crystal's structure and ground state.", "r²SCAN+U can choose the wrong magnetic order, or give one to a crystal that really has none.", "With a U, an order of the d orbitals can distort a crystal far more than it really does."], "caution": "Some of these results are doubtful; see the notes after them.", "structure": {"cell": {"a": 9.116, "b": 9.638, "c": 6.794, "beta": 92.68}, "sites": [["Sr", "4e", 0, 0.1148, 0.25], ["Sr", "8f", 0.1832, 0.4323, 0.3897], ["Co", "4e", 0, 0.7637, 0.25], ["Ru", "4c", 0.25, 0.25, 0], ["O", "8f", 0.0695, 0.3484, 0.0544], ["O", "8f", 0.1224, 0.0868, 0.9082], ["O", "8f", 0.2145, 0.3141, 0.7142]], "relaxed_in": "r²SCAN+U (U = 2.3 eV on Co)", "starting_structure": "a calculated one from the Materials Project"}, "values": {"formation_energy_with_its_atom_put_in_its_element_eV": 4.71, "element_as": "O₂'s fitted energy", "change_of_net_moment_muB": 0.0}, "ground_state": {"method": "r²SCAN+U", "program": "dft", "energy_above_hull_meV_per_atom": 0, "magnetic_order": "antiferromagnetic"}, "notes_on_the_results": {"notes": ["Those differ slightly, which adds to the error of any difference between the runs, and can by itself fail a check.", "Of the sites that DFT relaxed, the cheapest is O2.", "Relaxing moves the nearest atoms: 1 Ru by 0.21 Å inwards; 1 Co by 0.07 Å outwards.", "The crystal's gap in r²SCAN+U is 0.70 eV, and the vacancy leaves no level deep in it, and no free electrons or holes. Its filled levels lie in the valence band or near it, so any electrons that it frees lie that low, which doesn't rule out a deep donor.", "Taken as a simple anion's, the vacancy frees two electrons. A U can hold them on single atoms, so relaxations were started with them on chosen atoms, and with none chosen. In the lowest, no single atom with a U takes up much of them. Every start ended in that state. Other placements may be lower.", "A learned potential (PET-OMat) gave DFT its first guesses, and found no other low minimum by pushing the atoms around this vacancy. Also relaxed: another O2, at the same energy (its largest move is Ru's 0.22 Å); O3, 0.03 eV higher (its largest move is Ru's 0.22 Å); another O3, 0.04 eV higher (its largest move is Ru's 0.22 Å); O1, 0.12 eV higher; another O1, 0.13 eV higher.", "The remaining notes are on the crystal's structure and ground state.", "The crystal's relaxation began in space group R-3c with 22 atoms in the primitive cell, and didn't keep that symmetry.", "The crystal has moments on Ru, which has no U, and in our tests on such compounds the gap in r²SCAN+U was typically a third of HSE06's.", "The ground state leaves out spin–orbit coupling, which is strong on Ru, and can change or remove the moments, and with them the order and any gap."]}, "run_times": {"this_property": ["The learned potential PET-OMat, relaxations of a supercell with a vacancy (87 atoms, 6 defect positions): 92 s on 16 vCPUs (AMD EPYC).", "r²SCAN+U relaxation in a fixed cell, 18 runs (8 k-points, spin-polarised): from 3.5 min (88 atoms, 5 steps) to 22 min (87 atoms, 8 steps) on 16 vCPUs (Intel Xeon), summing to 2.5 h.", "r²SCAN+U single point, 8 runs (spin-polarised): from 60 s (44 atoms, 72 k-points) to 12 min (87 atoms, 36 k-points) on 16 vCPUs, summing to 50 min.", "r²SCAN+U relaxation in a fixed cell (87 atoms, 8 k-points, spin-polarised, 9 steps): 47 min on 16 vCPUs (AMD EPYC).", "Together these used 66 vCPU-hours.", "Its runs, timed or not, include those on the perfect crystal, but not any shared ones behind its element's energy."]}}